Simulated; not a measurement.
{"formula": "GaTiSbO6", "space_group": "P4_2nm", "property": "Seebeck coefficient against doping and temperature", "of": {"carriers": "holes"}, "method": {"name": "Boltzmann equation at a constant relaxation time, on r²SCAN's bands with spin–orbit coupling", "program": "The DFT code and BoltzTraP2 26.3.1", "known_error": "In our only tests with gaps over 1 eV in r²SCAN, on three oxides and TiCoSb, whose gaps reach 2.2 eV, it fell short of all 14 measured coefficients, typically by a third. Our checks add no k-points between the lines that a note describes, so a value can occasionally be off by several times what they show, above all where many bands cross near an edge, as in a supercell."}, "notes": ["Each mass is that of one parabolic band with as many holes and the same conductivity or Seebeck coefficient.", "The values without an axis are for grains of all orientations side by side.", "While one sign of carrier conducts, the coefficient depends on how the relaxation time changes with energy, and not on its length. The second set of values has scattering in proportion to the density of states, which in doped crystals missed measurements by more, nearly always falling short, and sometimes had the wrong sign.", "The highest power factor is sought among the dopings of 10¹⁷ to 10²¹ per cm³ that give the coefficient the carriers' own sign, and leave the Fermi level within 0.5 eV of the gap.", "Doping only moves the Fermi level in the static crystal's bands, which is crude at 10²¹ per cm³. Phonon drag and polarons are left out, and whether the crystal can be so doped or so heated isn't calculated.", "The remaining notes are on the crystal's structure and ground state.", "The gap in r²SCAN is typically 20 to 30% too narrow, by our tests."], "values": {"net_doping_per_cm3": [1e+18, 1e+19, 1e+20, 1e+21], "seebeck_coefficient_microvolt_per_K": {"300 K": [550, 354, 168, 46], "600 K": [641, 443, 250, 91], "900 K": [696, 498, 302, 130]}, "seebeck_coefficient_with_scattering_by_density_of_states_microvolt_per_K": {"300 K": [503, 307, 128, 19], "600 K": [589, 391, 199, 45], "900 K": [638, 440, 245, 72]}, "seebeck_coefficient_by_axis_microvolt_per_K": {"a": {"300 K": [550, 354, 169, 48], "600 K": [642, 444, 251, 92], "900 K": [696, 498, 303, 128]}, "c": {"300 K": [550, 353, 168, null], "600 K": [639, 441, 248, 87], "900 K": [695, 497, 302, 133]}}, "conductivity_over_relaxation_time_1e18_per_ohm_m_s": {"300 K": [0.018, 0.18, 1.7, 15], "600 K": [0.017, 0.17, 1.6, 14], "900 K": [0.015, 0.15, 1.5, 13]}, "conductivity_over_relaxation_time_by_axis_1e18_per_ohm_m_s": {"a": {"300 K": [0.019, 0.19, 1.9, 16], "600 K": [0.018, 0.18, 1.8, 16], "900 K": [0.017, 0.17, 1.6, 15]}, "c": {"300 K": [0.014, 0.14, 1.4, 12], "600 K": [0.013, 0.13, 1.3, 11], "900 K": [0.012, 0.12, 1.2, 10]}}, "undoped_seebeck_coefficient_microvolt_per_K": {"900 K": -166}, "undoped_seebeck_coefficient_with_scattering_by_density_of_states_microvolt_per_K": {"900 K": -282}, "undoped_seebeck_coefficient_by_axis_microvolt_per_K": {"a": {"900 K": 320}, "c": {"900 K": -705}}, "undoped_conductivity_over_relaxation_time_1e18_per_ohm_m_s": {"900 K": 1e-05}, "undoped_conductivity_over_relaxation_time_by_axis_1e18_per_ohm_m_s": {"a": {"900 K": 8e-06}, "c": {"900 K": 1.4e-05}}, "undoped_carriers_of_each_sign_per_cm3": {"900 K": 290000000000000.0}, "fermi_level_below_the_valence_band_top_eV": {"300 K": [-0.1, -0.04, 0.04, 0.21], "600 K": [-0.26, -0.14, -0.01, 0.2], "900 K": [-0.44, -0.26, -0.07, 0.17]}, "conductivity_mass_in_electron_masses": {"300 K": [1.6, 1.6, 1.6, 1.9], "600 K": [1.7, 1.7, 1.7, 2.0], "900 K": [1.9, 1.9, 1.9, 2.1]}, "seebeck_mass_in_electron_masses": {"300 K": [1.6, 1.6, 1.6, 1.5], "600 K": [1.6, 1.6, 1.6, 1.6], "900 K": [1.6, 1.6, 1.6, 1.7]}, "highest_power_factor_over_relaxation_time_1e10_W_per_m_K2_s": {"300 K": 5.1, "600 K": 13, "900 K": 22}, "doping_at_that_power_factor_per_cm3": {"300 K": 2e+20, "600 K": 4e+20, "900 K": 8e+20}, "seebeck_coefficient_at_that_power_factor_microvolt_per_K": {"300 K": 137, "600 K": 146, "900 K": 147}, "gap_of_these_bands_eV": 2.12}, "structure": {"cell": {"a": 4.601, "c": 9.058}, "sites": [["Ga", "2a", 0, 0, 0], ["Ti", "2a", 0, 0, 0.3315], ["Sb", "2a", 0, 0, 0.6673], ["O", "4c", 0.1945, 0.1945, 0.1687], ["O", "4c", 0.1947, 0.1947, 0.4989], ["O", "4c", 0.197, 0.197, 0.8333]], "relaxed_in": "r²SCAN", "starting_structure": "a calculated one from the Alexandria database"}, "ground_state": {"method": "r²SCAN", "program": "dft", "energy_above_hull_meV_per_atom": 12, "magnetic_order": "none"}, "notes_on_the_results": {"notes": ["The bands have a gap of 2.12 eV, against a gap of 2.12 eV without spin–orbit coupling.", "Within 0.3 eV of their top, the valence bands have maxima at Γ (one valley).", "The sums count the calculated bands' states within 1.2 eV of the band edges, with BoltzTraP2's limit on the Fermi function's argument (fd._FD_XMAX) set to 60. For the second set, our script finds the mean squared velocity at each energy in bins of 0.005 meV, on up to eight randomly shifted k-meshes.", "BoltzTraP2 interpolated the bands from 253 k-points that symmetry leaves distinct, and misses further points near the edges by about 1 meV. The crystal's lattice planes lie up to 9.1 Å apart, so each k-point near a band edge was put on a line of 12 across the zone, at right angles to those planes. As a check, the sums were repeated with lines of half as many, and with a Fourier series that is smoother from one line to the next, each time with other random shifts. That changes the given tables of Seebeck coefficients and conductivities by 5% or less, with a coefficient's size taken as at least 86 μV/K and at most 500. Any that it changes by over 5%, or doesn't give, is null, as is an axis's coefficient wherever its conductivity is. So is any mass or power factor that rests on one, or itself changes by over 10%, or whose best doping isn't settled.", "The undoped values hang on the gap, and the coefficient above all on the assumption that electrons and holes have the same relaxation time. At 900 K they hold only for a perfect crystal, since a real one's defects can outnumber so few carriers. At 300 and 600 K so few carriers cross the gap that they aren't given."]}, "run_times": {"this_property": ["r²SCAN+SOC single point with band energies, 3 runs (18 atoms, 75 k-points): from 12 s (bands at 28 k-points) to 34 s (bands at 58 k-points) on 16 vCPUs, summing to 78 s.", "r²SCAN+SOC single point with band energies (18 atoms, 75 k-points, bands at 171 k-points): 2.0 min on 16 vCPUs (Intel Xeon).", "BoltzTraP2, band interpolation and Boltzmann transport, 3 runs (18 atoms, 24 bands): from 19 s (253 irreducible k-points) to 23 s (172 irreducible k-points) on 4 vCPUs (AMD EPYC), summing to 62 s.", "BoltzTraP2, band interpolation and search for valleys (18 atoms, 24 bands, 88 irreducible k-points): 3 s on 4 vCPUs (AMD EPYC).", "Together these used 58 vCPU-minutes."]}}